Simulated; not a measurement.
{"formula": "Ni2AuGe4", "space_group": "R-3m", "property": "plasma frequency and Fermi velocity", "method": {"name": "r²SCAN", "program": "The DFT code and BoltzTraP2 26.3.1", "known_error": "In our tests on 28 metals, its plasma frequencies missed the measured ones by 13% in the median and were mostly too high, most of all in the magnets Fe and FeSn, at 1.7 and 2.6 times the measured."}, "notes": ["BoltzTraP2 interpolated the bands from 264 irreducible k-points. The sums over the Fermi surface are at 300 K, without spin–orbit coupling. The plasma frequency is Drude's, unscreened. All electrons are taken to have one mean free path λ, which isn't calculated. Correlations that make electrons heavier are left out."], "values": {"plasma_frequency_eV": 5.73, "rms_fermi_velocity_1e5_m_per_s": 7.83, "resistivity_times_mean_free_path_1e-16_ohm_m2": 12.5, "lowest_plasma_frequency_eV": 4.11, "highest_plasma_frequency_eV": 6.38, "resistivity_times_mean_free_path_along_best_axis_1e-16_ohm_m2": 10.3, "resistivity_times_mean_free_path_along_worst_axis_1e-16_ohm_m2": 22.1}, "structure": {"cell": {"a": 3.897, "c": 25.288}, "sites": [["Ni", "6c", 0, 0, 0.1025], ["Au", "3a", 0, 0, 0], ["Ge", "6c", 0, 0, 0.1984], ["Ge", "6c", 0, 0, 0.395]], "relaxed_in": "r²SCAN", "starting_structure": "a calculated one from the Alexandria database"}, "ground_state": {"method": "r²SCAN", "program": "dft", "energy_above_hull_meV_per_atom": 26, "magnetic_order": "none"}, "notes_on_the_results": {"notes": ["The plasma frequency is 6.38 eV in the ab plane and 4.11 along c, with a root mean square of 5.73. On their own k-mesh, these sums have 0.32 states per eV and atom at the Fermi level.", "The resistivity times λ is 10.3 × 10⁻¹⁶ Ω m² in the ab plane and 22.1 along c, with a harmonic mean of 12.5."]}, "run_times": {"this_property": ["r²SCAN single point with band energies (7 atoms, 400 k-points, bands at 80 k-points): 12 s on 4 vCPUs (AMD EPYC).", "r²SCAN single point with band energies, 2 runs (7 atoms, 400 k-points): 9 s (bands at 264 k-points) and 13 s (bands at 320 k-points) on 16 vCPUs (AMD EPYC).", "BoltzTraP2, band interpolation and Boltzmann transport, 2 runs (7 atoms, 6 bands): 12 s (80 irreducible k-points) and 13 s (264 irreducible k-points) on 4 vCPUs (AMD EPYC).", "Together these used 8.3 vCPU-minutes."]}}